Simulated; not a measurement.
{"formula": "MoSb2Se", "space_group": "P2_1/c", "property": "plasma frequency and Fermi velocity", "method": {"name": "r²SCAN", "program": "The DFT code and BoltzTraP2 26.3.1", "known_error": "In our tests on 28 metals, its plasma frequencies missed the measured ones by 13% in the median and were mostly too high, most of all in the magnets Fe and FeSn, at 1.7 and 2.6 times the measured."}, "notes": ["BoltzTraP2 interpolated the bands from 561 irreducible k-points. The sums over the Fermi surface are at 300 K, without spin–orbit coupling. The plasma frequency is Drude's, unscreened. All electrons are taken to have one mean free path λ, which isn't calculated. Correlations that make electrons heavier are left out."], "structure": {"cell": {"a": 6.62, "b": 6.601, "c": 18.634, "beta": 93.78}, "sites": [["Mo", "4e", 0.1717, 0.1241, 0.0052], ["Mo", "4e", 0.172, 0.6256, 0.0054], ["Sb", "4e", 0.3031, 0.0951, 0.2757], ["Sb", "4e", 0.3021, 0.6545, 0.2753], ["Sb", "4e", 0.4263, 0.1248, 0.4266], ["Sb", "4e", 0.4259, 0.6246, 0.4261], ["Se", "4e", 0.0882, 0.1252, 0.5991], ["Se", "4e", 0.0873, 0.625, 0.5993]], "relaxed_in": "r²SCAN", "starting_structure": "a measured one from the Crystallography Open Database"}, "values": {"plasma_frequency_eV": 1.39, "rms_fermi_velocity_1e5_m_per_s": 2.85, "resistivity_times_mean_free_path_1e-16_ohm_m2": 81.8, "lowest_plasma_frequency_eV": 0.63, "highest_plasma_frequency_eV": 2.01, "resistivity_times_mean_free_path_along_best_axis_1e-16_ohm_m2": 41.1, "resistivity_times_mean_free_path_along_worst_axis_1e-16_ohm_m2": 268}, "ground_state": {"method": "r²SCAN", "program": "dft", "energy_above_hull_meV_per_atom": 0, "magnetic_order": "none"}, "notes_on_the_results": {"notes": ["The plasma frequency is 2.01 eV along b, 1.18 at 9° from a and 0.63 at 9° from the normal to the ab plane, with a root mean square of 1.39. On their own k-mesh, these sums have 0.23 states per eV and atom at the Fermi level.", "The resistivity times λ is 41.1 × 10⁻¹⁶ Ω m² along b, 116 at 14° from a and 268 at 14° from the normal to the ab plane, with a harmonic mean of 81.8."]}, "run_times": {"this_property": ["r²SCAN single point with band energies, 7 runs (32 atoms, 60 k-points): from 31 s (bands at 33 k-points) to 3.2 min (bands at 561 k-points) on 16 vCPUs (AMD EPYC), summing to 15 min.", "BoltzTraP2, band interpolation and Boltzmann transport, 4 runs (32 atoms, 8 bands): from 2 s (33 irreducible k-points) to 3 s (561 irreducible k-points) on 4 vCPUs (Intel Xeon), summing to 10 s.", "Together these used 4.0 vCPU-hours."]}}